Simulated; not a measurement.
{"formula": "WNi6Cu", "space_group": "P4/mmm", "property": "magnetic ground state among collinear orders", "method": {"name": "r²SCAN", "program": "dft", "known_error": "On metals of V to Ni other than oxides and halides in our tests, it told rightly whether a magnet has a net moment or is an antiferromagnet in 82 of 96, made strong magnets' net moments 14% too large on average, and gave moments to 13 of 22 that have no magnetic order. Its competing phases and elements may have used any of our builds. Put on one zero, their energies agreed within 0.13 meV per atom in nine of ten, but about one magnetic run in fifty ended in another state."}, "notes": ["The moments are spins alone, and a site's is that within a sphere whose radius is about 0.4 of its atom's shortest bond.", "A label such as Ni2 counts that element's sites, in the structure's order.", "The values with spin–orbit coupling rest on a further run, with no atom moved and the spins started along c. All the others leave it out.", "Moments that are too large can reverse the polarisation's sign, as they do in iron.", "In our tests r²SCAN made most magnetic metals' net moments too large, a few by over half. A weak moment can be several times too large, and even a large one may not be real."], "caution": "Some of these results are doubtful; see the notes after them.", "structure": {"cell": {"a": 3.573, "c": 6.972}, "sites": [["W", "1a", 0, 0, 0], ["Ni", "1c", 0.5, 0.5, 0], ["Ni", "1d", 0.5, 0.5, 0.5], ["Ni", "4i", 0, 0.5, 0.251], ["Cu", "1b", 0, 0, 0.5]], "relaxed_in": "r²SCAN", "starting_structure": "a calculated one from the Alexandria database"}, "values": {"magnetic_order": "ferromagnetic", "kind_of_order_is_decided_in_this_method": true, "net_moment_μB_per_formula_unit": 0.41, "magnetisation_T": 0.053, "site_moments_μB": {"Ni2": 0.29, "Ni3": 0.04}, "spin_polarisation_at_fermi_level_percent": -56, "with_spin_orbit": {"sizes_of_spin_moments_μB": {"Ni": {"from": 0.02, "to": 0.26}}, "net_spin_moment_μB_per_formula_unit": 0.38}, "without_it_on_the_same_k_points": {"sizes_of_spin_moments_μB": {"Ni": {"from": 0.02, "to": 0.28}}, "net_spin_moment_μB_per_formula_unit": 0.4}, "list_of_orders": [{"order": "parallel spins", "energy_meV_per_magnetic_atom": 0}, {"order": "no moments", "energy_meV_per_magnetic_atom": 4.0}]}, "ground_state": {"method": "r²SCAN", "program": "dft", "energy_above_hull_meV_per_atom": 12}, "notes_on_the_results": {"notes": ["By their coarse meshes of k-points, the list's energies can be several meV off.", "The polarisation is averaged over about 0.1 eV, and is negative since it favours the minority spin.", "DFT often gives a metal weak moments that the real one lacks, so this one's may not be real.", "This is the lowest state found from seven collinear starts. The list's distances and energies, per magnetic atom, are from rougher runs with fewer k-points, on the structure relaxed from parallel spins. With the full k-points, and relaxed only where that promised a gain, the best other state lies 5.2 meV per magnetic atom higher. The atoms that count as magnetic here are 1/6 of the Ni."]}}